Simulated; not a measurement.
{"formula": "Ba2SiPo2S2", "space_group": "P2_1/m", "property": "spin–orbit splittings at the band edges", "method": {"name": "r²SCAN with spin–orbit coupling", "program": "dft", "known_error": "In our tests on 11 semiconductors with no atom heavier than tellurium, r²SCAN's split-off energies were typically 5% under the measured ones (in Carrier and Wei, arXiv:cond-mat/0403409), while its gaps are usually too narrow, and its spin splittings have had only one test against measurement (Sakano et al., arXiv:1205.3005)."}, "notes": ["The bands, and so the gap, were made self-consistent with spin–orbit coupling, with no atom moved.", "The crystal has an inversion, which with time reversal keeps every level twofold, so no band's spins are split.", "Coordinates of k are in the reciprocal axes of the conventional cell.", "The remaining notes are on the crystal's structure and ground state.", "Nearly all the compounds of Po from which the hull is built are copies of like elements' compounds, so a missing competing phase is likelier than usual.", "Without spin–orbit coupling, the gap in r²SCAN+rVV10 of a compound of Pb, Bi or Po can be far wider than the real one, as it is in PbTe and Bi₂Te₃.", "With spin–orbit coupling a gap in r²SCAN+rVV10 is usually too narrow, so it needn't be nearer the real one than the gap without."], "structure": {"cell": {"a": 7.353, "b": 7.08, "c": 9.154, "beta": 108.11}, "sites": [["Ba", "2e", 0.2016, 0.25, 0.0517], ["Ba", "2e", 0.2104, 0.25, 0.5509], ["Si", "2e", 0.7923, 0.25, 0.6974], ["Po", "2e", 0.6202, 0.25, 0.402], ["Po", "2e", 0.6169, 0.25, 0.9064], ["S", "4f", 0.0205, 0.5115, 0.2544]], "relaxed_in": "r²SCAN+rVV10", "starting_structure": "a guess, made by putting other elements into another crystal's structure, with its cell estimated from like compounds, by learned potentials and a fit to DFT's volumes"}, "values": {"r²SCAN_gap_without_the_coupling_eV": 1.19, "r²SCAN_gap_with_the_coupling_eV": 0.8, "valence_top_at": "Γ", "conduction_bottom_at": "zone-boundary point k = (0.5, 0, 0)", "valence_spin_splitting_meV": 0, "valence_spin_splitting_coefficient_α_eV_Å": 0, "conduction_spin_splitting_meV": 0, "conduction_spin_splitting_coefficient_α_eV_Å": 0}, "ground_state": {"method": "r²SCAN+rVV10", "program": "dft", "energy_above_hull_meV_per_atom": 0, "magnetic_order": "none"}, "notes_on_the_results": {"notes": ["Without the coupling, neither edge is a threefold level that lies clear of the other bands, so no split-off energy is given."]}, "run_times": {"this_property": ["r²SCAN single point (14 atoms, 24 k-points): 12 s on 4 vCPUs (Intel Xeon).", "r²SCAN single point (14 atoms, 90 k-points): 8 s on 16 vCPUs (AMD EPYC).", "r²SCAN single point with band energies (14 atoms, 24 k-points, bands at 76 k-points): 10 s on 16 vCPUs (AMD EPYC).", "r²SCAN single point with band energies (14 atoms, 24 k-points, bands at 20 k-points): 47 s on 4 vCPUs (Intel Xeon).", "r²SCAN+SOC single point with band energies (14 atoms, 24 k-points, with a search for the band edges over many further k-points): 12 min on 16 vCPUs (Intel Xeon).", "Together these used 3.3 vCPU-hours."]}}